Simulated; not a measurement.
{"formula": "SrLa2SnO6", "space_group": "R-3", "property": "elastic stiffness", "method": {"name": "r²SCAN, from the stresses under strains of about 1% with the atoms relaxed, at 0 K", "program": "dft", "known_error": "In our tests of r²SCAN on semiconductors and insulators without moments, the bulk modulus was typically 6% from the measured one (167 crystals), and the shear modulus 4%, mostly too high (57)."}, "notes": ["The constants are the independent ones, in Voigt's notation, with x along a and y in the plane of a and b.", "The first three moduli are a polycrystal's, as Hill's means of Reuss's and Voigt's bounds, and they give the sound speeds and the Debye temperature. The hydrostatic bulk modulus is a single crystal's, in the limit of zero pressure. The minimum conductivity is Cahill's estimate of what vibrations alone would carry in the same solid fully disordered, at high temperature, and isn't the crystal's.", "An elastically stable crystal can still have unstable vibrations.", "The values leave out spin–orbit coupling.", "The remaining notes are on the crystal's structure and ground state.", "The gap in r²SCAN is typically 20 to 30% too narrow, by our tests."], "structure": {"cell": {"a": 6.122, "c": 14.45}, "sites": [["Sr", "3a", 0, 0, 0], ["La", "6c", 0, 0, 0.2721], ["Sn", "3b", 0, 0, 0.5], ["O", "18f", 0.022, 0.2819, 0.5863]], "relaxed_in": "r²SCAN", "starting_structure": "a calculated one from the Alexandria database"}, "values": {"bulk_modulus_GPa": 98.6, "shear_modulus_GPa": 49.2, "young_modulus_GPa": 127, "poisson_ratio": 0.29, "elastically_stable": true, "elastic_constants_GPa": {"C11": 208, "C12": 92.0, "C13": 41.7, "C33": 149, "C44": 40.1, "C14": -5.0, "C15": -16.2}, "density_g_per_cm3": 6.16, "hydrostatic_bulk_modulus_GPa": 95.5, "bulk_modulus_bounds_GPa": [95.5, 102], "shear_modulus_bounds_GPa": [44.9, 53.5], "universal_anisotropy_index": 1.0, "bulk_over_shear_modulus": 2.0, "young_moduli_along_x_y_z_GPa": [148, 148, 137], "linear_compressibilities_along_x_y_z_per_TPa": [2.6, 2.6, 5.26], "longitudinal_sound_speed_km_per_s": 5.16, "transverse_sound_speed_km_per_s": 2.83, "mean_sound_speed_km_per_s": 3.15, "debye_temperature_K": 375, "minimum_lattice_thermal_conductivity_W_per_m_K": 0.96}, "ground_state": {"method": "r²SCAN", "program": "dft", "energy_above_hull_meV_per_atom": 71, "magnetic_order": "none"}, "run_times": {"this_property": ["r²SCAN relaxation in a fixed cell for the elastic constants, 5 runs (10 atoms, 5×5×5 k-mesh): from 4 s (1 step) to 17 s (4 steps) on 16 vCPUs, summing to 63 s."]}}